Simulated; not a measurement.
{"formula": "CuSnF6", "space_group": "P-1", "property": "band gap and magnetic moments under pressure", "method": {"name": "r²SCAN, from cells of slightly less and more volume with the shape and atoms relaxed, at 0 K", "program": "dft", "known_error": "In our tests of r²SCAN on nine mostly stiff crystals without moments, the gap's dE/d ln V was on average 1.0 eV from the measured one and its dE/dP 7 meV per GPa, though a soft crystal's error per GPa can be many times that, and those tests say nothing of a magnet's slopes."}, "notes": ["The slopes leave out spin–orbit coupling, which can change them.", "The remaining notes are on the crystal's structure and ground state.", "r²SCAN can choose the wrong magnetic order, or give one to a crystal that really has none."], "caution": "Some of these results are doubtful; see the notes after them.", "structure": {"cell": {"a": 5.023, "b": 5.081, "c": 5.404, "alpha": 63.18, "beta": 89.68, "gamma": 62.08}, "sites": [["Cu", "1a", 0, 0, 0], ["Sn", "1f", 0.5, 0, 0.5], ["F", "2i", 0.1212, 0.1247, 0.2484], ["F", "2i", 0.2435, 0.1371, 0.7519], ["F", "2i", 0.4056, 0.4703, 0.2645]], "relaxed_in": "r²SCAN", "starting_structure": "a measured one from the Crystallography Open Database"}, "values": {"gap_slope_with_pressure_meV_per_GPa": -6.6, "gap_slope_with_log_volume_eV": 0.15, "least_direct_gap_slope_with_log_volume_eV": 0.13, "log_moment_slope_with_log_volume": -0.03, "hydrostatic_bulk_modulus_GPa": 23.2}, "ground_state": {"method": "r²SCAN", "program": "dft", "energy_above_hull_meV_per_atom": 0, "band_gap_eV": 1.15, "band_gap_with_spin_orbit_eV": 1.14, "magnetic_order": "antiferromagnetic", "kind_of_order_is_decided_in_this_method": false}, "notes_on_the_results": {"notes": ["With 2% less and more volume (steps of 0.02 in ln V), and the shape and atoms relaxed, in the same magnetic order, the pressure changes by +0.51 and −0.42 GPa, which is a bulk modulus of 23.2 GPa. Each 1% of volume changes a by 0.45%, b by 0.61% and c by 0.10%, and the angles too.", "The r²SCAN gap changes by −1 meV when squeezed and by +5 meV when stretched, so dE/d ln V is 0.15 eV and dE/dP is −6.6 meV per GPa. The two sides differ, so that slope is rough.", "The least direct gap changes by 0 meV when squeezed and by +5 meV when stretched, so its dE/d ln V is 0.13 eV and its dE/dP is −5.7 meV per GPa. The two sides differ, so that slope is rough.", "The integral of the spin density's size, which is 0.13 μB per atom, changes by +0.06% when squeezed and by −0.07% when stretched, so d ln m/d ln V is −0.03.", "A slope of under 1 eV in the volume is within the method's error, so even its sign is unsure.", "The remaining notes are on the crystal's structure and ground state.", "The magnetic order is undecided, since the lowest states are too close to rank with confidence.", "The gap depends on the order: in r²SCAN and on the same k-points, another state, with a net moment of 1.0 μB per formula unit, has a gap that is 0.14 eV narrower.", "Without a U, the gap in r²SCAN of a compound with moments on an open d shell can be several times too narrow."]}, "run_times": {"this_property": ["r²SCAN relaxation in a fixed cell, 9 runs (16 atoms, 210 k-points, spin-polarised): from 20 s (2 steps) to 44 s (5 steps) on 16 vCPUs (AMD EPYC), summing to 5.3 min.", "r²SCAN single point with band energies, 3 runs (16 atoms, 210 k-points, bands at 97 k-points, spin-polarised): 24 to 26 s each on 16 vCPUs (AMD EPYC), summing to 74 s.", "Together these used 1.7 vCPU-hours."]}}